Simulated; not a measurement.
{"formula": "SrHfSiO5", "space_group": "C2/c", "property": "phonon spectrum", "method": {"name": "harmonic phonons by finite displacements in r²SCAN", "program": "Our DFT code for the forces and phonopy 4.13 for the interpolation, with our own scripts for the force constants and sums", "known_error": "In our tests of r²SCAN, 11 of 136 crystals with a measured structure had an imaginary mode, and in 7 crystals whose lowest mode was at 20i to 73i cm⁻¹, VASP's lay within 9 cm⁻¹ of it."}, "notes": ["The LO–TO splitting is from Born charges and ε∞ found by perturbation theory in our DFT code with r²SCAN.", "The optical frequencies at Γ are without the shift of the longitudinal modes.", "The zone's boundary is listed only where a wave doubles the cell.", "A negative frequency is an imaginary one.", "Wavevectors q are in the reciprocal axes of the conventional cell. After ≡ comes the shortest equivalent one.", "The values leave out spin–orbit coupling.", "The remaining notes are on the crystal's structure and ground state.", "The gap in r²SCAN is typically 20 to 30% too narrow, by our tests."], "caution": "Some of these results are doubtful; see the notes after them.", "structure": {"cell": {"a": 6.871, "b": 9.138, "c": 7.437, "beta": 113.7}, "sites": [["Sr", "4e", 0, 0.334, 0.25], ["Hf", "4a", 0, 0, 0], ["Si", "4e", 0, 0.6833, 0.25], ["O", "4e", 0, 0.0766, 0.25], ["O", "8f", 0.0956, 0.2129, 0.6234], ["O", "8f", 0.1809, 0.4265, 0.9016]], "relaxed_in": "r²SCAN", "starting_structure": "a calculated one from the Alexandria database"}, "values": {"has_imaginary_modes": true, "most_imaginary_frequency_cm-1": -21, "most_imaginary_at": "q = (2/5, 0, −3/5)", "highest_frequency_cm-1": 992, "optical_frequencies_at_gamma_cm-1": [30, 46, 103, 111, 112, 152, 156, 158, 174, 180, 202, 207, 231, 239, 251, 254, 257, 277, 277, 307, 312, 318, 339, 373, 386, 421, 426, 480, 483, 494, 521, 533, 536, 550, 560, 578, 784, 831, 842, 852, 852, 864, 874, 893, 966], "highest_longitudinal_frequency_at_gamma_cm-1": 981, "frequencies_at_zone_boundary_cm-1": {"q = (1/2, 1/2, 1/2)": [22, 44, 84, 95, 96, 108, 124, 132, 145, 158, 172, 174, 195, 204, 216, 223, 226, 250, 266, 267, 285, 291, 305, 309, 323, 340, 370, 376, 413, 444, 471, 476, 492, 524, 534, 546, 557, 566, 720, 746, 844, 849, 853, 853, 875, 878, 928, 990], "q = (1/2, 1/2, 0)": [25, 53, 59, 74, 95, 111, 124, 143, 144, 157, 166, 176, 185, 193, 199, 224, 232, 250, 267, 273, 286, 291, 294, 318, 321, 345, 369, 379, 423, 445, 458, 494, 524, 529, 536, 537, 557, 562, 579, 793, 836, 853, 857, 863, 871, 875, 932, 989], "q = (1, 0, 0) ≡ (0, 1, 0)": [28, 43, 63, 86, 104, 107, 124, 131, 134, 156, 172, 186, 189, 207, 211, 230, 237, 258, 261, 265, 272, 301, 302, 308, 312, 360, 363, 370, 424, 459, 479, 492, 506, 522, 532, 548, 551, 559, 583, 778, 847, 851, 855, 860, 864, 890, 944, 985], "q = (0, 0, 1/2)": [41, 41, 70, 70, 95, 95, 119, 119, 149, 149, 171, 171, 200, 200, 235, 235, 243, 243, 251, 251, 293, 293, 305, 305, 328, 328, 393, 393, 409, 409, 479, 479, 519, 519, 533, 533, 554, 554, 742, 742, 838, 838, 858, 858, 883, 883, 964, 964], "q = (1, 0, 1/2) ≡ (0, 1, 1/2)": [46, 46, 92, 92, 107, 107, 132, 132, 145, 145, 177, 177, 200, 200, 209, 209, 261, 261, 272, 272, 288, 288, 296, 296, 324, 324, 373, 373, 452, 452, 463, 463, 505, 505, 539, 539, 563, 563, 720, 720, 848, 848, 860, 860, 872, 872, 965, 965]}, "dispersion_cm-1": {"(ζ, 0, 0)": {"ζ = 0": [0, 0, 0, 35, 46, 103, 111, 113, 156, 158, 167, 180, 181, 207, 214, 231, 241, 251, 257, 277, 277, 307, 310, 312, 339, 370, 373, 386, 421, 426, 483, 489, 494, 521, 536, 545, 550, 560, 578, 784, 842, 847, 852, 864, 874, 893, 961, 966], "ζ = 1/2*": [30, 51, 64, 66, 86, 116, 127, 136, 143, 154, 162, 187, 193, 199, 205, 238, 240, 241, 266, 272, 284, 286, 298, 314, 329, 333, 367, 387, 433, 440, 457, 488, 499, 520, 539, 547, 560, 566, 578, 793, 839, 848, 857, 862, 878, 879, 955, 965], "ζ = 1": [28, 43, 63, 86, 104, 107, 124, 131, 134, 156, 172, 186, 189, 207, 211, 230, 237, 258, 261, 265, 272, 301, 302, 308, 312, 360, 363, 370, 424, 459, 479, 492, 506, 522, 532, 548, 551, 559, 583, 778, 847, 851, 855, 860, 864, 890, 944, 985]}, "(0, ζ, 0)": {"ζ = 0": [0, 0, 0, 30, 46, 103, 112, 112, 152, 156, 158, 174, 181, 202, 207, 232, 239, 251, 254, 265, 277, 307, 312, 318, 323, 339, 373, 411, 426, 458, 480, 494, 505, 533, 536, 537, 550, 560, 578, 784, 831, 852, 853, 857, 864, 893, 966, 981], "ζ = 1/2*": [20, 34, 53, 64, 99, 118, 119, 125, 139, 144, 153, 177, 180, 201, 218, 225, 232, 257, 258, 270, 280, 301, 310, 314, 317, 343, 374, 382, 424, 460, 484, 484, 518, 529, 532, 545, 550, 553, 583, 779, 837, 854, 855, 857, 858, 896, 955, 985], "ζ = 1": [28, 43, 63, 86, 104, 107, 124, 131, 134, 156, 172, 186, 189, 207, 211, 230, 237, 258, 261, 265, 272, 301, 302, 308, 312, 360, 363, 370, 424, 459, 479, 492, 506, 522, 532, 548, 551, 559, 583, 778, 847, 851, 855, 860, 864, 890, 944, 985]}, "(0, 0, ζ)": {"ζ = 0": [0, 0, 0, 44, 46, 103, 111, 115, 153, 156, 158, 177, 180, 207, 230, 231, 249, 251, 257, 277, 277, 291, 307, 312, 319, 339, 373, 386, 421, 426, 483, 491, 494, 521, 536, 536, 550, 560, 686, 784, 831, 842, 852, 864, 874, 893, 960, 966], "ζ = 1/4*": [30, 40, 50, 52, 71, 104, 110, 118, 151, 157, 159, 176, 182, 211, 231, 231, 246, 250, 253, 261, 289, 292, 306, 308, 322, 335, 381, 389, 416, 420, 481, 482, 507, 522, 535, 535, 551, 558, 704, 773, 834, 841, 854, 862, 877, 889, 961, 965], "ζ = 1/2": [41, 41, 70, 70, 95, 95, 119, 119, 149, 149, 171, 171, 200, 200, 235, 235, 243, 243, 251, 251, 293, 293, 305, 305, 328, 328, 393, 393, 409, 409, 479, 479, 519, 519, 533, 533, 554, 554, 742, 742, 838, 838, 858, 858, 883, 883, 964, 964]}}, "density_of_states": {"bin_width_cm-1": 50, "percent_of_modes": [4, 5, 9, 9, 8, 11, 7, 4, 4, 5, 8, 5, 1, 1, 1, 2, 3, 9, 1, 3], "percent_imaginary": 0.1}, "mean_frequency_cm-1": null, "zero_point_energy_meV_per_atom": null, "vibrational_entropy_J_per_K_mol_atoms": null, "isochoric_heat_capacity_J_per_K_mol_atoms": null}, "ground_state": {"method": "r²SCAN", "program": "our DFT code", "energy_above_hull_meV_per_atom": 8, "magnetic_order": "none"}, "notes_on_the_results": {"notes": ["The force constants are from frozen waves at 6 distinct wavevectors, on a superlattice that is at least 11 Å across. One more wave was calculated, where the interpolation was imaginary.", "There are imaginary modes at 1 of the 7 wavevectors that were calculated. The lowest calculated mode is 21i cm⁻¹ at q = (2/5, 0, −3/5). It has 72% of its kinetic energy on Sr, 13% on Hf and 13% on O. Sr moves furthest. So the crystal would probably distort at 0 K, unless zero-point motion prevents it. Heat can make such a structure stable, which harmonic phonons can't show.", "The sums over the modes don't count as values, since they need every mode to be real. With every imaginary mode taken as a real one of the same size, the sums over the zone give a mean frequency of 402 cm⁻¹, a zero-point energy of 74.8 meV per atom, and at 298 K an entropy of 19.9 and a heat capacity of 18.0 J/(K·mol of atoms). The lowest gap in the spectrum runs from 566 to 577 cm⁻¹.", "The dispersion's lines are in the reciprocal axes of the conventional cell, and run from Γ up to the wave that doubles the primitive cell. A point with * is interpolated, which is least sure for the lowest branches, and can make a real mode imaginary. At ζ = 0 the longitudinal modes have their shift for that direction. Here the interpolation may well make the lowest modes too soft."]}, "run_times": {"this_property": ["Our DFT code, r²SCAN single point, 32 runs (16 atoms): from 16 s (4×4×4 k-mesh) to 34 s (75 k-points) on 4 vCPUs (AMD EPYC), summing to 11 min.", "Our DFT code, r²SCAN single point, 104 runs: from 11 s (32 atoms, 32 k-points) to 68 s (80 atoms, 15 k-points) on 16 vCPUs, summing to 35 min.", "Our DFT code, r²SCAN DFPT permittivity and Born charges with their ground state (16 atoms, 45 k-points, further k-points of its own for the field's response): 15 s on 16 vCPUs (AMD EPYC).", "phonopy, phonon spectrum and thermal properties from given force constants (16 atoms): 5 s on 4 vCPUs (AMD EPYC).", "phonopy, phonon density of states from given force constants (16 atoms): 3 s on 4 vCPUs (AMD EPYC).", "phonopy, phonon dispersion from given force constants (16 atoms): 2 s on 4 vCPUs (AMD EPYC).", "Together these used 10 vCPU-hours."]}}